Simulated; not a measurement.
{"material": "amorphous SiO₂/largely crystalline HfO₂ with an oxide layer of 75% La and 25% Zr", "family": "dipole layers between amorphous silica and largely crystalline hafnia", "design": {"dopant": "La", "codopant": "Zr", "share": 25}, "added_cations_1e14_per_cm2": {"La": 5.44, "Zr": 1.81}, "method": "Learned potentials made this structure. NEP89 quenched the two films, and PET-MAD relaxed them, and then, with every mass set to 25 u, melted the middle of the stack at 5000 K, held it at 3200 K for 4.5 ps, cooled it to 1400 K in 9 ps and then to 100 K, and relaxed it. r²SCAN at 500 eV (PAW, Γ point, dipole correction) then relaxed it for up to 12 steps, towards 0.12 eV/Å. Atoms tagged 0 stayed where the potentials put them, and those tagged 2 moved as one body. The undoped stacks' and crystalline oxides' values were calculated beforehand in the DFT code, with the same PAW files. A threshold shift is the vacuum step of a blank, which is the same stack with a layer of HfO₂, less this stack's.", "check_against_measurements": "This method missed its check: for six elements, differences between mean shifts were 0.32 V off, where 0.25 was allowed and predicting no change gives 0.44. That supports a large change's direction, and not its size. The other quantities are unchecked. No measured shift was compared for Zr.", "limits": "There is no silicon channel, gate metal or fixed charge, and the layer was put at the interface by hand. The potentials have no explicit long-range electrostatics. PET-MAD's energies favour large dipoles more than r²SCAN's do, so it probably exaggerates differences between layers. The slab's free faces can set its gap. The melt's height is fixed by an assumed volume for each oxide, which the added thickness mostly repeats.", "note": "This is one small glass. Its step scatters from glass to glass by 0.6 to 1.2 V, depending on the layer, so only the mean of many is a prediction. A state's shares are as the DFT code divides it among the atoms, and another division would give other shares.", "zero_of_the_shifts": "The blank only adds HfO₂ to HfO₂, which should shift nothing, yet its vacuum step lies 0.26 ± 0.05 V from that of the stack with no layer, for an unknown cause. So the zero of these shifts is unsure by about that much, and those from the blank were mostly more negative than the measured ones.", "threshold_shift_of_all_cells_V": {"mean": -0.582, "standard_error": 0.071, "cells": 128, "mean_from_the_stack_with_no_layer": -0.317}, "r2SCAN": {"vacuum_step_hafnia_less_silica_eV": -0.558, "slab_gap_eV": 4.006, "highest_filled_state_shares": {"O": 0.95, "Si": 0.0, "Hf": 0.05, "La": 0.0, "Zr": 0.0}, "lowest_empty_state_shares": {"O": 0.04, "Si": 0.0, "Hf": 0.0, "La": 0.96, "Zr": 0.0}, "threshold_shift_V": -1.013, "largest_force_left_eV_per_angstrom": 0.094, "dopants": {"La": {"effective_coordination_number": 5.01, "oxygen_bond_angstrom": 2.411, "share_of_its_oxygens_on_Si": 0.56, "share_of_its_oxygens_on_Hf": 0.59}, "Zr": {"effective_coordination_number": 5.29, "oxygen_bond_angstrom": 2.098, "share_of_its_oxygens_on_Si": 0.18, "share_of_its_oxygens_on_Hf": 0.73}}, "Si_O_Si_bridges": 39, "oxygens_on_one_Si": 18, "O_O_bonds": 0}, "structure_from_the_learned_potentials": {"cell_angstrom": [10.5, 10.5, 29.0], "elements": "O Si Si O O Si Si O O Si O O O O O O Si Si O O O O O Si O O O O O Si O O Si Si Si O O O O O Si O Si O O Si O Si O O O O O O Si Si Si O Si O Si O O O O O Si Si Si O O O O O O O Hf O O Hf Hf O Hf O Hf O O Hf O O O Hf O O Hf O Hf O O Hf O O O O Hf O O O Hf Hf O O O Hf O Hf O Hf O O O Hf O Hf O Hf O O O Hf O O Hf O O Hf O Hf O O O Hf O O O O La O O Zr La O O La Zr O O La O O La O O La O", "tags": "011101101001001000001100111100000101100011010011010001100011010011011000122121121211212112122221111211222212211222212111211221121211122122112122111111111111111111111", "positions_angstrom": [[3.617, 1.126, 7.284], [1.58, 2.952, 13.669], [7.585, 1.24, 11.961], [8.193, 1.425, 10.445], [2.63, 7.328, 5.457], [7.048, 6.203, 11.623], [1.482, 1.574, 10.776], [6.095, 4.151, 5.694], [7.766, 6.723, 12.954], [1.507, 3.139, 6.08], [9.418, 0.23, 5.911], [1.792, 8.083, 9.89], [2.141, 4.634, 5.841], [0.182, 6.115, 5.903], [6.027, 2.966, 10.071], [10.441, 2.784, 5.748], [6.279, 2.517, 5.885], [1.749, 6.162, 6.233], [7.219, 9.412, 6.763], [8.988, 1.961, 7.834], [1.423, 0.032, 11.22], [7.056, 10.213, 12.199], [2.459, 2.173, 5.183], [8.832, 9.543, 6.864], [6.889, 4.606, 11.938], [4.22, 8.904, 10.61], [0.107, 5.461, 10.835], [8.804, 1.582, 12.972], [9.32, 8.074, 6.468], [2.61, 7.685, 8.553], [4.846, 8.746, 6.224], [6.202, 2.205, 7.483], [6.778, 5.261, 6.685], [8.114, 4.679, 17.02], [9.443, 6.507, 6.839], [0.151, 1.867, 9.916], [6.328, 2.183, 12.392], [1.699, 2.822, 7.675], [9.465, 6.393, 8.471], [7.808, 2.2, 5.433], [9.547, 1.207, 14.403], [5.688, 6.766, 10.963], [3.26, 8.761, 6.001], [8.949, 3.878, 9.578], [5.09, 1.649, 5.168], [9.194, 1.832, 6.209], [2.773, 1.776, 9.814], [5.838, 9.916, 13.3], [9.324, 9.931, 8.362], [8.197, 6.349, 10.487], [3.969, 6.852, 8.867], [2.619, 8.9, 7.478], [6.53, 4.688, 8.185], [0.201, 2.374, 14.35], [5.741, 3.473, 11.589], [3.077, 2.262, 8.311], [6.088, 8.315, 7.13], [6.265, 6.781, 6.64], [9.369, 5.43, 9.811], [1.311, 4.576, 13.591], [3.602, 1.123, 5.653], [4.278, 4.033, 11.804], [8.343, 5.433, 6.34], [1.749, 6.509, 7.841], [4.363, 10.426, 12.855], [6.513, 9.567, 20.206], [5.746, 3.326, 8.562], [9.169, 2.266, 9.405], [4.997, 7.739, 9.866], [5.972, 8.356, 8.763], [3.092, 10.142, 5.15], [4.138, 3.494, 8.411], [6.475, 2.608, 20.228], [0.183, 7.854, 21.826], [0.231, 9.605, 23.781], [0.665, 7.952, 17.667], [1.597, 9.604, 22.306], [5.954, 7.745, 18.401], [1.569, 5.9, 20.256], [6.846, 2.597, 22.325], [0.586, 8.486, 14.217], [5.435, 0.852, 21.836], [2.287, 0.833, 19.263], [7.765, 0.791, 18.612], [9.438, 4.348, 23.417], [6.254, 0.092, 14.751], [8.29, 9.601, 23.846], [5.713, 0.907, 19.417], [9.923, 6.862, 14.68], [7.957, 4.347, 22.038], [3.837, 2.339, 19.233], [6.846, 6.098, 22.324], [3.033, 9.602, 23.84], [8.292, 6.101, 23.846], [1.597, 2.603, 22.303], [2.034, 7.327, 15.553], [4.794, 8.259, 19.82], [1.502, 2.751, 20.239], [4.443, 5.32, 19.348], [6.849, 9.599, 22.32], [1.51, 9.638, 20.225], [2.504, 0.079, 17.353], [5.476, 2.597, 23.797], [5.43, 4.346, 21.838], [1.596, 6.104, 22.306], [2.712, 7.854, 22.022], [7.872, 8.941, 16.943], [7.961, 7.849, 22.033], [9.436, 7.85, 23.416], [10.349, 4.268, 19.626], [9.691, 6.3, 19.399], [5.432, 7.843, 21.837], [8.291, 2.597, 23.85], [9.438, 0.85, 23.415], [5.477, 6.095, 23.797], [2.795, 9.17, 12.021], [0.181, 4.352, 21.825], [2.588, 8.595, 17.204], [7.064, 6.136, 20.19], [4.224, 8.784, 16.055], [0.233, 2.603, 23.782], [9.408, 0.787, 19.81], [8.225, 6.332, 17.252], [4.179, 4.351, 23.418], [5.476, 9.599, 23.787], [2.871, 4.18, 19.579], [0.656, 8.285, 12.307], [2.714, 0.851, 22.02], [8.615, 1.452, 15.673], [4.179, 7.85, 23.418], [1.515, 4.409, 18.181], [3.016, 7.776, 18.911], [7.334, 0.306, 16.673], [2.71, 4.356, 22.022], [0.232, 6.101, 23.783], [0.627, 7.802, 19.693], [0.185, 0.857, 21.824], [4.181, 0.85, 23.417], [0.378, 0.979, 18.642], [4.079, 10.148, 19.58], [7.963, 0.85, 22.03], [6.17, 4.486, 19.572], [3.034, 2.602, 23.833], [3.034, 6.104, 23.838], [6.775, 4.144, 17.71], [1.572, 2.604, 12.027], [10.178, 8.934, 10.202], [5.228, 6.182, 15.165], [9.228, 2.75, 20.111], [3.966, 7.439, 14.546], [2.423, 5.348, 11.513], [9.352, 9.013, 19.615], [5.522, 0.846, 17.364], [7.219, 7.287, 15.258], [7.951, 7.718, 18.841], [8.307, 4.657, 15.397], [3.149, 7.2, 12.616], [9.361, 4.939, 13.398], [2.846, 2.432, 14.439], [9.467, 4.129, 17.714], [0.382, 5.875, 16.66], [2.383, 9.428, 14.046], [5.676, 8.341, 13.624], [3.907, 0.674, 15.41], [10.046, 10.167, 14.396]]}, "structure_after_r2SCAN": {"cell_angstrom": [10.5, 10.5, 29.0], "elements": "O Si Si O O Si Si O O Si O O O O O O Si Si O O O O O Si O O O O O Si O O Si Si Si O O O O O Si O Si O O Si O Si O O O O O O Si Si Si O Si O Si O O O O O Si Si Si O O O O O O O Hf O O Hf Hf O Hf O Hf O O Hf O O O Hf O O Hf O Hf O O Hf O O O O Hf O O O Hf Hf O O O Hf O Hf O Hf O O O Hf O Hf O Hf O O O Hf O O Hf O O Hf O Hf O O O Hf O O O O La O O Zr La O O La Zr O O La O O La O O La O", "tags": "011101101001001000001100111100000101100011010011010001100011010011011000122121121211212112122221111211222212211222212111211221121211122122112122111111111111111111111", "positions_angstrom": [[3.617, 1.126, 7.284], [1.488, 2.926, 13.65], [7.538, 1.12, 11.881], [8.152, 1.384, 10.381], [2.63, 7.328, 5.457], [7.002, 6.196, 11.586], [1.44, 1.549, 10.749], [6.095, 4.151, 5.694], [7.711, 6.772, 12.884], [1.507, 3.139, 6.08], [9.418, 0.23, 5.911], [1.787, 8.072, 9.887], [2.141, 4.634, 5.841], [0.182, 6.115, 5.903], [6.027, 2.943, 10.061], [10.441, 2.784, 5.748], [6.279, 2.517, 5.885], [1.749, 6.162, 6.233], [7.219, 9.412, 6.763], [8.988, 1.961, 7.834], [1.338, -0.0, 11.128], [6.898, 10.125, 12.019], [2.459, 2.173, 5.183], [8.832, 9.543, 6.864], [6.892, 4.596, 11.908], [4.205, 8.911, 10.572], [0.063, 5.413, 10.788], [8.808, 1.292, 12.856], [9.32, 8.074, 6.468], [2.61, 7.685, 8.553], [4.846, 8.746, 6.224], [6.202, 2.205, 7.483], [6.778, 5.261, 6.685], [7.964, 4.546, 16.809], [9.443, 6.507, 6.839], [0.132, 1.98, 9.921], [6.381, 2.151, 12.384], [1.699, 2.822, 7.675], [9.465, 6.393, 8.471], [7.808, 2.2, 5.433], [9.484, 1.15, 14.35], [5.649, 6.719, 10.906], [3.26, 8.761, 6.001], [8.852, 3.868, 9.547], [5.09, 1.649, 5.168], [9.194, 1.832, 6.209], [2.747, 1.77, 9.803], [5.705, 9.813, 13.144], [9.324, 9.931, 8.362], [8.158, 6.334, 10.444], [3.969, 6.852, 8.867], [2.619, 8.9, 7.478], [6.53, 4.688, 8.185], [0.05, 2.401, 14.248], [5.764, 3.429, 11.591], [3.077, 2.262, 8.311], [6.088, 8.315, 7.13], [6.265, 6.781, 6.64], [9.317, 5.397, 9.783], [1.256, 4.55, 13.524], [3.602, 1.123, 5.653], [4.295, 3.963, 11.814], [8.343, 5.433, 6.34], [1.749, 6.509, 7.841], [4.253, 10.427, 12.758], [6.386, 9.368, 19.982], [5.746, 3.326, 8.562], [9.135, 2.259, 9.402], [4.981, 7.741, 9.854], [5.972, 8.356, 8.763], [3.092, 10.142, 5.15], [4.138, 3.494, 8.411], [6.319, 2.453, 20.015], [0.022, 7.689, 21.606], [0.071, 9.44, 23.561], [0.549, 7.838, 17.461], [1.436, 9.439, 22.086], [5.799, 7.575, 18.158], [1.425, 5.724, 20.036], [6.685, 2.432, 22.105], [0.501, 8.431, 14.17], [5.274, 0.687, 21.616], [2.151, 0.681, 19.054], [7.63, 0.638, 18.453], [9.277, 4.183, 23.197], [6.206, -0.102, 14.604], [8.129, 9.436, 23.626], [5.583, 0.743, 19.22], [9.828, 6.804, 14.56], [7.797, 4.182, 21.818], [3.684, 2.168, 19.031], [6.685, 5.933, 22.104], [2.872, 9.437, 23.621], [8.131, 5.936, 23.626], [1.436, 2.438, 22.084], [1.926, 7.201, 15.385], [4.666, 8.075, 19.597], [1.347, 2.593, 20.024], [4.301, 5.135, 19.1], [6.688, 9.434, 22.1], [1.362, 9.486, 20.005], [2.383, -0.068, 17.151], [5.315, 2.432, 23.577], [5.27, 4.182, 21.618], [1.435, 5.939, 22.086], [2.551, 7.689, 21.802], [7.763, 8.826, 16.803], [7.8, 7.684, 21.813], [9.275, 7.685, 23.196], [10.195, 4.099, 19.409], [9.555, 6.164, 19.177], [5.271, 7.678, 21.618], [8.13, 2.432, 23.63], [9.277, 0.685, 23.195], [5.316, 5.93, 23.577], [2.691, 9.113, 11.899], [0.02, 4.187, 21.605], [2.488, 8.453, 17.039], [6.899, 5.979, 19.969], [4.128, 8.629, 15.896], [0.072, 2.438, 23.562], [9.295, 0.625, 19.614], [8.039, 6.189, 17.075], [4.018, 4.186, 23.199], [5.315, 9.434, 23.567], [2.718, 4.026, 19.374], [0.485, 8.29, 12.25], [2.554, 0.686, 21.8], [8.472, 1.42, 15.55], [4.019, 7.685, 23.199], [1.382, 4.239, 17.963], [2.884, 7.588, 18.724], [7.233, 0.194, 16.511], [2.55, 4.191, 21.802], [0.071, 5.936, 23.563], [0.484, 7.65, 19.479], [0.025, 0.692, 21.604], [4.02, 0.685, 23.197], [0.242, 0.841, 18.426], [3.947, 9.97, 19.344], [7.802, 0.684, 21.81], [6.029, 4.322, 19.343], [2.873, 2.437, 23.613], [2.873, 5.939, 23.618], [6.633, 3.972, 17.485], [1.582, 2.544, 12.022], [10.066, 8.784, 10.176], [5.069, 6.026, 14.954], [9.079, 2.592, 19.906], [3.819, 7.305, 14.375], [2.415, 5.199, 11.421], [9.221, 8.868, 19.415], [5.41, 0.717, 17.17], [7.006, 7.22, 15.165], [7.801, 7.585, 18.66], [8.169, 4.552, 15.192], [2.992, 7.111, 12.435], [9.304, 4.931, 13.275], [2.701, 2.4, 14.492], [9.315, 4.002, 17.515], [0.276, 5.725, 16.492], [2.327, 9.303, 13.918], [5.473, 8.236, 13.405], [3.819, 0.579, 15.289], [10.088, 10.156, 14.48]]}, "run_times": ["melt and quench of 2 cells with the learned potential PET-MAD, 64 runs (165 atoms): 2,070 to 5,464 s each on 4 vCPUs (AMD EPYC, Intel Xeon).", "r²SCAN relaxation, 128 runs (165 atoms): 116 to 907 s each on 16 vCPUs (AMD EPYC, Intel Xeon).", "HSE06 single point, 4 runs (165 atoms): 551 to 879 s each on 16 vCPUs (AMD EPYC, Intel Xeon)."]}